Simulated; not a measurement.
{"material": "amorphous B₂Ca₂O₅ on monolayer WSe₂", "family": "amorphous insulators on monolayer channels", "design": {"channel": "WSe2", "host": "B", "guest": "Ca", "share": 0.5, "nitrogen": 0}, "what": "one periodic stack of amorphous B₂Ca₂O₅ and monolayer WSe₂, with two interfaces", "formula": "Ca32W12B32H8O84Se24", "method": "A stack is periodic, with one perfect trigonal prismatic sheet of 12 formula units between the two faces of a film of the insulator. The film was melted and quenched alone by the learned potential PET-MAD, with every mass set to 25 u, and four hydrogens on each face, which extra anions balance (two H₂O in an oxide). Restraints kept it within 21 Å, the anions apart, and each hydrogen on an anion near its face. That potential, with D3's dispersion, laid the sheet on the film and set the stack's height. Then r²SCAN+rVV10 relaxed its atoms for up to about eight steps at Γ, and r²SCAN at one other k-point lined up the sheet and the film's middle by the potentials at their atoms. The insulator's edges are medians over 6 cells of the glass alone, which PET-MAD quenched and r²SCAN relaxed. They are from PBE0 with 1/ε∞ of exact exchange, in one snapshot of PET-MAD's zero-point and 300 K vibrations. The sheet is cut from the 2H crystal, as r²SCAN+rVV10 relaxes that. Its edges are the free sheet's in HSE06, each moved as spin–orbit coupling moves r²SCAN's. The code is our DFT code, but for the crystal, the spin–orbit shifts and the glass's ε∞, which are VASP's.", "check_against_measurements": {"summary": "This method failed its check, against 20 barriers for holes by photoemission on MoS₂ and WS₂ of one or more layers. A change of insulator was 1.31 eV off (root mean square), where 0.5 was allowed and predicting no change gives 1.28. The values were 1.0 eV off, and the worst, one each of TiO₂ and ZnO, 2.5 eV. Three changes of channel on silica were 0.95 eV off, against 0.57. Six conduction edges by internal photoemission were from 0.4 eV too low to 1.4 eV too high. These figures are from before hydrogen was tethered to the anions in the melt. The channel's gap, which the barrier for electrons subtracts, is unchecked, as are the density, the permittivity and the bonds.", "properties": {}}, "caveats": ["The barriers rest on the dipoles of the film's faces, which the potential and the assumed amount of hydrogen set, and the standard errors leave that out. The potential feels no long-range field, and nothing keeps a film unpolarised. So a stack's barriers are for the film's middle, between faces whose own can differ by 2 eV. An insulator that is grown on a sheet may meet it quite differently, and its screening of the sheet's gap isn't included.", "A stack has a gap if r²SCAN gives it over 0.3 eV at its one k-point. The others are averaged in, and the mean is unsound if they are the majority.", "By our own rule, a cell is partly crystallised if its cations' strongest Bragg peak is over half a perfect crystal's. Glassy ones have 0.15 to 0.4 of it, and some lie between.", "The hybrid's gaps of these glasses can miss those of real films by about 2 eV either way. Silica's is 9.9 eV against a measured 8.9 (Afanas'ev and Stesmans, 2000).", "The quick quench leaves defects in some films, such as molecules of water, or silicon with under four anions."], "this_stack": {"electron_barrier_ev": 3.131, "hole_barrier_ev": 2.35, "r2scan_gap_at_one_k_point_ev": 1.954}, "mean_of_all_stacks": {"electron_barrier_ev": 2.714, "hole_barrier_ev": 2.768, "percent_with_a_gap": 100.0}, "partly_crystallised": false, "strongest_bragg_peak_of_the_cations": 0.186, "closest_pair_across_without_hydrogen": {"atoms": "Se–O", "angstrom": 3.11}, "hydrogens_on_no_anion": 0, "oxygens_with_two_or_more_hydrogens": 0, "quench_ps": 15.3, "structure_from_learned_potential": {"lattice_angstrom": [[11.424, 0.0, 0.0], [-5.712, 9.894, 0.0], [0.0, 0.0, 27.241]], "sites_fractional": [["W", 0.156, 0.6625, 0.0579], ["Se", 0.8225, 0.3274, 0.9963], ["Se", 0.8233, 0.3271, 0.1191], ["W", 0.3225, 0.9936, 0.0577], ["Se", 0.9894, 0.6611, 0.9968], ["Se", 0.9896, 0.6608, 0.1193], ["W", 0.1569, 0.1604, 0.057], ["Se", 0.8232, 0.8268, 0.9966], ["Se", 0.8225, 0.8272, 0.1188], ["W", 0.3253, 0.4944, 0.0574], ["Se", 0.9888, 0.1596, 0.9964], ["Se", 0.9897, 0.1601, 0.1173], ["W", 0.4899, 0.8274, 0.0575], ["Se", 0.1566, 0.4948, 0.9974], ["Se", 0.1566, 0.4939, 0.1182], ["W", 0.4907, 0.3285, 0.0575], ["Se", 0.1563, 0.9927, 0.9966], ["Se", 0.1562, 0.9946, 0.1188], ["W", 0.6563, 0.6602, 0.0577], ["Se", 0.3242, 0.3274, 0.9961], ["Se", 0.3233, 0.3274, 0.118], ["W", 0.8221, 0.9932, 0.0574], ["Se", 0.4907, 0.6613, 0.9962], ["Se", 0.4899, 0.6609, 0.1187], ["W", 0.6575, 0.1608, 0.0578], ["Se", 0.3227, 0.8278, 0.9969], ["Se", 0.3238, 0.8278, 0.1186], ["W", 0.823, 0.4939, 0.058], ["Se", 0.4901, 0.1603, 0.997], ["Se", 0.4902, 0.1615, 0.1183], ["W", 0.9896, 0.8272, 0.058], ["Se", 0.6571, 0.4942, 0.9964], ["Se", 0.6562, 0.4942, 0.1191], ["W", 0.9877, 0.326, 0.0575], ["Se", 0.6564, 0.994, 0.9965], ["Se", 0.6562, 0.9934, 0.1188], ["O", 0.3667, 0.6114, 0.2978], ["O", 0.2322, 0.0617, 0.3228], ["O", 0.0154, 0.9445, 0.2861], ["B", 0.3429, 0.6946, 0.5945], ["O", 0.3112, 0.4383, 0.8453], ["B", 0.9952, 0.9793, 0.4455], ["O", 0.893, 0.9601, 0.6022], ["O", 0.5121, 0.7281, 0.7167], ["O", 0.2524, 0.2396, 0.537], ["Ca", 0.2404, 0.3942, 0.6586], ["O", 0.3644, 0.6832, 0.5469], ["O", 0.0582, 0.3973, 0.3027], ["O", 0.1412, 0.8032, 0.4735], ["O", 0.903, 0.3277, 0.4375], ["O", 0.2482, 0.7946, 0.2371], ["B", 0.2888, 0.5135, 0.4316], ["Ca", 0.5615, 0.5102, 0.5004], ["O", 0.7694, 0.0724, 0.3653], ["Ca", 0.4184, 0.0142, 0.7596], ["O", 0.7287, 0.4808, 0.5366], ["O", 0.5396, 0.5763, 0.8662], ["O", 0.5237, 0.3396, 0.4519], ["O", 0.8502, 0.2613, 0.6134], ["O", 0.3727, 0.9147, 0.3071], ["O", 0.0105, 0.5703, 0.2815], ["O", 0.4682, 0.0522, 0.6236], ["O", 0.2051, 0.6283, 0.8497], ["B", 0.3194, 0.7005, 0.8174], ["O", 0.2251, 0.1749, 0.2278], ["Ca", 0.8128, 0.8202, 0.667], ["O", 0.762, 0.1349, 0.2401], ["Ca", 0.4188, 0.8219, 0.4843], ["O", 0.4018, 0.3538, 0.3529], ["O", 0.878, 0.2065, 0.7335], ["B", 0.1584, 0.2516, 0.2263], ["O", 0.2185, 0.8815, 0.7066], ["O", 0.0078, 0.9078, 0.5409], ["Ca", 0.751, 0.1919, 0.8022], ["O", 0.4191, 0.2289, 0.7436], ["O", 0.1014, 0.242, 0.7215], ["O", 0.845, 0.732, 0.5932], ["O", 0.0714, 0.1436, 0.3329], ["O", 0.0261, 0.3638, 0.673], ["B", 0.116, 0.8339, 0.4282], ["B", 0.4851, 0.1787, 0.6113], ["B", 0.4079, 0.9395, 0.5922], ["B", 0.4627, 0.0085, 0.8699], ["B", 0.9531, 0.3291, 0.4843], ["O", 0.5383, 0.0649, 0.8305], ["Ca", 0.9763, 0.2651, 0.3721], ["O", 0.6712, 0.6038, 0.6837], ["Ca", 0.316, 0.7299, 0.6981], ["O", 0.7813, 0.8217, 0.2646], ["Ca", 0.2517, 0.394, 0.3179], ["B", 0.3579, 0.2848, 0.5685], ["O", 0.6407, 0.5119, 0.3596], ["O", 0.728, 0.7177, 0.474], ["Ca", 0.4345, 0.2278, 0.2726], ["O", 0.3756, 0.1792, 0.5891], ["O", 0.317, 0.5198, 0.7286], ["B", 0.9833, 0.4593, 0.3098], ["O", 0.0785, 0.3033, 0.597], ["Ca", 0.1136, 0.7987, 0.3054], ["B", 0.3487, 0.1448, 0.8813], ["B", 0.0002, 0.2706, 0.7115], ["B", 0.8855, 0.8228, 0.2872], ["O", 0.5592, 0.2769, 0.3471], ["B", 0.7358, 0.8403, 0.4709], ["O", 0.2274, 0.3835, 0.2284], ["O", 0.3737, 0.1057, 0.4515], ["O", 0.859, 0.9483, 0.4489], ["O", 0.5644, 0.4659, 0.2568], ["Ca", 0.8461, 0.0331, 0.2892], ["B", 0.5317, 0.3815, 0.356], ["O", 0.1356, 0.1208, 0.8119], ["B", 0.5557, 0.2879, 0.7408], ["Ca", 0.8093, 0.7009, 0.3965], ["B", 0.4224, 0.5621, 0.8459], ["O", 0.3568, 0.0298, 0.8844], ["B", 0.1125, 0.0571, 0.3176], ["O", 0.1968, 0.4119, 0.4008], ["O", 0.3869, 0.9491, 0.5449], ["O", 0.5204, 0.5355, 0.7524], ["O", 0.5496, 0.9473, 0.7137], ["B", 0.7117, 0.2103, 0.2414], ["O", 0.438, 0.4178, 0.5806], ["O", 0.0924, 0.0993, 0.4602], ["O", 0.7395, 0.9109, 0.7232], ["O", 0.3568, 0.4816, 0.4661], ["Ca", 0.9419, 0.043, 0.7629], ["Ca", 0.2937, 0.2714, 0.4317], ["Ca", 0.6942, 0.1577, 0.6752], ["O", 0.6673, 0.2915, 0.2433], ["O", 0.0096, 0.902, 0.7145], ["Ca", 0.5793, 0.652, 0.2987], ["O", 0.4734, 0.9144, 0.8989], ["B", 0.1367, 0.1422, 0.8599], ["O", 0.3165, 0.7791, 0.7826], ["O", 0.6445, 0.4262, 0.7349], ["B", 0.6439, 0.9563, 0.3677], ["Ca", 0.2405, 0.4556, 0.5411], ["O", 0.2281, 0.1387, 0.8924], ["Ca", 0.2927, 0.3164, 0.7732], ["B", 0.1149, 0.8929, 0.7103], ["O", 0.6177, 0.2117, 0.7421], ["Ca", 0.0053, 0.1206, 0.5435], ["Ca", 0.7668, 0.4875, 0.294], ["O", 0.6423, 0.8737, 0.4824], ["O", 0.3058, 0.6421, 0.428], ["O", 0.621, 0.8401, 0.3447], ["Ca", 0.0722, 0.5746, 0.4337], ["O", 0.1715, 0.8141, 0.3867], ["O", 0.8795, 0.7191, 0.3137], ["Ca", 0.7292, 0.0878, 0.4514], ["Ca", 0.135, 0.4175, 0.8871], ["O", 0.6112, 0.1956, 0.473], ["B", 0.6163, 0.5257, 0.7231], ["B", 0.6073, 0.8696, 0.7201], ["Ca", 0.74, 0.2952, 0.5485], ["Ca", 0.2034, 0.574, 0.2438], ["B", 0.5029, 0.2117, 0.461], ["B", 0.9339, 0.1736, 0.8577], ["O", 0.051, 0.1831, 0.8818], ["O", 0.8859, 0.5884, 0.434], ["Ca", 0.3885, 0.7563, 0.3546], ["O", 0.8812, 0.2125, 0.5112], ["Ca", 0.7392, 0.3813, 0.412], ["B", 0.98, 0.3072, 0.6245], ["B", 0.3474, 0.9057, 0.2584], ["B", 0.9148, 0.8663, 0.5789], ["O", 0.6068, 0.2847, 0.6203], ["Ca", 0.3941, 0.0451, 0.3728], ["O", 0.4255, 0.6775, 0.8276], ["O", 0.5414, 0.9583, 0.3957], ["O", 0.0205, 0.883, 0.4226], ["Ca", 0.2316, 0.0113, 0.5187], ["O", 0.9268, 0.29, 0.8608], ["O", 0.4614, 0.2653, 0.8701], ["O", 0.017, 0.1707, 0.227], ["O", 0.4186, 0.0304, 0.2319], ["B", 0.4514, 0.5977, 0.7335], ["O", 0.288, 0.5899, 0.6264], ["O", 0.3766, 0.8207, 0.6167], ["Ca", 0.6708, 0.5082, 0.6108], ["Ca", 0.9009, 0.6796, 0.5108], ["O", 0.847, 0.0652, 0.8321], ["O", 0.0607, 0.4455, 0.501], ["O", 0.8809, 0.4092, 0.3437], ["H", 0.16, 0.0793, 0.2294], ["H", 0.5683, 0.4733, 0.2215], ["H", 0.3982, 0.0155, 0.1974], ["H", 0.9754, 0.2254, 0.2219], ["H", 0.45, 0.3436, 0.8723], ["H", 0.1435, 0.6604, 0.8425], ["H", 0.5395, 0.8959, 0.8845], ["H", 0.616, 0.6651, 0.8613]]}, "structure_after_r2scan": {"lattice_angstrom": [[11.424, 0.0, 0.0], [-5.712, 9.894, 0.0], [0.0, 0.0, 27.241]], "sites_fractional": [["W", 0.1153, 0.6891, 0.0551], ["Se", 0.7811, 0.3544, 0.9938], ["Se", 0.7825, 0.3545, 0.117], ["W", 0.2815, 0.0213, 0.0552], ["Se", 0.9481, 0.688, 0.9941], ["Se", 0.9489, 0.688, 0.117], ["W", 0.1152, 0.1879, 0.0551], ["Se", 0.7819, 0.8545, 0.994], ["Se", 0.7819, 0.8548, 0.1171], ["W", 0.2833, 0.5213, 0.0553], ["Se", 0.9474, 0.1873, 0.994], ["Se", 0.9479, 0.1888, 0.1157], ["W", 0.4488, 0.8549, 0.0551], ["Se", 0.1158, 0.5217, 0.9942], ["Se", 0.1157, 0.5215, 0.1162], ["W", 0.4489, 0.3554, 0.0551], ["Se", 0.1139, 0.0201, 0.994], ["Se", 0.1149, 0.021, 0.1166], ["W", 0.6158, 0.6881, 0.0555], ["Se", 0.2817, 0.3543, 0.9935], ["Se", 0.2824, 0.3545, 0.1163], ["W", 0.7812, 0.0208, 0.0555], ["Se", 0.4497, 0.6885, 0.9938], ["Se", 0.4489, 0.6881, 0.1167], ["W", 0.616, 0.1882, 0.0557], ["Se", 0.2822, 0.8554, 0.9937], ["Se", 0.2819, 0.8543, 0.116], ["W", 0.7821, 0.5209, 0.0556], ["Se", 0.4493, 0.1882, 0.9945], ["Se", 0.4489, 0.189, 0.1166], ["W", 0.948, 0.8542, 0.0556], ["Se", 0.6163, 0.5217, 0.994], ["Se", 0.6151, 0.521, 0.1169], ["W", 0.9474, 0.3544, 0.055], ["Se", 0.6159, 0.022, 0.9942], ["Se", 0.6149, 0.0208, 0.117], ["O", 0.3682, 0.5945, 0.2994], ["O", 0.2177, 0.0373, 0.3227], ["O", 0.9963, 0.9229, 0.2898], ["B", 0.3698, 0.6908, 0.5919], ["O", 0.34, 0.4525, 0.8475], ["B", 0.0062, 0.9624, 0.4434], ["O", 0.9158, 0.9555, 0.6056], ["O", 0.5384, 0.7342, 0.7156], ["O", 0.2677, 0.2323, 0.5357], ["Ca", 0.2635, 0.3932, 0.6576], ["O", 0.3877, 0.6749, 0.5444], ["O", 0.0727, 0.411, 0.3123], ["O", 0.1532, 0.7925, 0.4702], ["O", 0.9097, 0.3182, 0.4384], ["O", 0.2595, 0.7793, 0.2584], ["B", 0.296, 0.502, 0.4307], ["Ca", 0.5711, 0.5069, 0.5023], ["O", 0.7654, 0.0644, 0.3677], ["Ca", 0.4419, 0.0185, 0.7591], ["O", 0.7393, 0.4758, 0.5385], ["O", 0.5627, 0.6111, 0.8721], ["O", 0.5339, 0.3331, 0.4565], ["O", 0.8706, 0.2631, 0.6139], ["O", 0.4275, 0.9676, 0.3035], ["O", 0.9928, 0.551, 0.2794], ["O", 0.5006, 0.0513, 0.6167], ["O", 0.213, 0.6226, 0.8421], ["B", 0.3307, 0.7018, 0.8126], ["O", 0.223, 0.1676, 0.2296], ["Ca", 0.8341, 0.8155, 0.6706], ["O", 0.7597, 0.1206, 0.2396], ["Ca", 0.4295, 0.8068, 0.4791], ["O", 0.3956, 0.3325, 0.3602], ["O", 0.9023, 0.2086, 0.7344], ["B", 0.1428, 0.2305, 0.2269], ["O", 0.2504, 0.895, 0.7011], ["O", 0.0213, 0.8947, 0.5431], ["Ca", 0.7702, 0.1858, 0.8036], ["O", 0.4442, 0.2361, 0.7455], ["O", 0.1279, 0.2481, 0.7233], ["O", 0.8577, 0.7244, 0.5968], ["O", 0.0645, 0.1308, 0.3313], ["O", 0.0492, 0.363, 0.6729], ["B", 0.1242, 0.8182, 0.4248], ["B", 0.5075, 0.1755, 0.6086], ["B", 0.4346, 0.9336, 0.5877], ["B", 0.4705, 0.002, 0.8691], ["B", 0.9633, 0.32, 0.4847], ["O", 0.5552, 0.0578, 0.8316], ["Ca", 0.9772, 0.2533, 0.3723], ["O", 0.6908, 0.5971, 0.6875], ["Ca", 0.3442, 0.735, 0.6944], ["O", 0.7678, 0.8, 0.2616], ["Ca", 0.2546, 0.378, 0.3199], ["B", 0.372, 0.2763, 0.5679], ["O", 0.6353, 0.4973, 0.3633], ["O", 0.7418, 0.7092, 0.4757], ["Ca", 0.4259, 0.195, 0.2754], ["O", 0.3989, 0.1729, 0.5843], ["O", 0.3464, 0.5232, 0.7264], ["B", 0.9784, 0.4519, 0.3119], ["O", 0.0957, 0.2963, 0.5972], ["Ca", 0.0919, 0.7787, 0.3061], ["B", 0.3741, 0.1574, 0.8812], ["B", 0.0247, 0.273, 0.7124], ["B", 0.8682, 0.8005, 0.2867], ["O", 0.5587, 0.2646, 0.3498], ["B", 0.7496, 0.8317, 0.47], ["O", 0.1988, 0.362, 0.2309], ["O", 0.3869, 0.0994, 0.4541], ["O", 0.871, 0.9344, 0.4457], ["O", 0.5397, 0.4354, 0.2628], ["Ca", 0.8273, 0.0076, 0.2905], ["B", 0.5272, 0.3657, 0.36], ["O", 0.1632, 0.1352, 0.8155], ["B", 0.5811, 0.2945, 0.7454], ["Ca", 0.8114, 0.6848, 0.3976], ["B", 0.4449, 0.5802, 0.8476], ["O", 0.3762, 0.0394, 0.8836], ["B", 0.1004, 0.0387, 0.3179], ["O", 0.1969, 0.3916, 0.4051], ["O", 0.3969, 0.9319, 0.5417], ["O", 0.5488, 0.5491, 0.7576], ["O", 0.5798, 0.955, 0.7155], ["B", 0.7012, 0.1885, 0.2421], ["O", 0.4445, 0.4075, 0.5836], ["O", 0.1046, 0.0763, 0.4619], ["O", 0.7663, 0.9119, 0.7274], ["O", 0.3687, 0.4794, 0.4666], ["Ca", 0.9713, 0.0496, 0.765], ["Ca", 0.3013, 0.2625, 0.4383], ["Ca", 0.7176, 0.1651, 0.6762], ["O", 0.6491, 0.2629, 0.2444], ["O", 0.0386, 0.9072, 0.7154], ["Ca", 0.5768, 0.636, 0.3021], ["O", 0.4579, 0.8929, 0.8959], ["B", 0.1635, 0.1559, 0.8636], ["O", 0.3292, 0.7804, 0.7773], ["O", 0.6704, 0.4339, 0.7455], ["B", 0.6392, 0.9483, 0.3683], ["Ca", 0.25, 0.4499, 0.541], ["O", 0.2578, 0.1566, 0.8957], ["Ca", 0.3204, 0.327, 0.7752], ["B", 0.1451, 0.9019, 0.7079], ["O", 0.6418, 0.2169, 0.7442], ["Ca", 0.0203, 0.1101, 0.5444], ["Ca", 0.7497, 0.4605, 0.2944], ["O", 0.6562, 0.8653, 0.4811], ["O", 0.3137, 0.6298, 0.4223], ["O", 0.6184, 0.8398, 0.3401], ["Ca", 0.0807, 0.5601, 0.4312], ["O", 0.1792, 0.7959, 0.3831], ["O", 0.8588, 0.6946, 0.313], ["Ca", 0.7348, 0.0789, 0.4529], ["Ca", 0.1571, 0.4269, 0.8876], ["O", 0.6241, 0.191, 0.4768], ["B", 0.6408, 0.5297, 0.7294], ["B", 0.6356, 0.8753, 0.7219], ["Ca", 0.7589, 0.2953, 0.5493], ["Ca", 0.1981, 0.557, 0.2484], ["B", 0.5146, 0.2057, 0.4648], ["B", 0.9584, 0.1798, 0.8598], ["O", 0.0748, 0.1923, 0.8856], ["O", 0.8951, 0.5776, 0.4342], ["Ca", 0.382, 0.7544, 0.347], ["O", 0.8971, 0.2016, 0.511], ["Ca", 0.743, 0.3699, 0.4134], ["B", 0.9999, 0.305, 0.6248], ["B", 0.3562, 0.9111, 0.2625], ["B", 0.9314, 0.8579, 0.5819], ["O", 0.6227, 0.2836, 0.6229], ["Ca", 0.3949, 0.0382, 0.3758], ["O", 0.4409, 0.6878, 0.825], ["O", 0.5366, 0.942, 0.3985], ["O", 0.0296, 0.8671, 0.4184], ["Ca", 0.2431, 0.9966, 0.5181], ["O", 0.9489, 0.2947, 0.8611], ["O", 0.4856, 0.2762, 0.8671], ["O", 0.0041, 0.1369, 0.2229], ["O", 0.3768, 0.0042, 0.2239], ["B", 0.4794, 0.605, 0.7339], ["O", 0.3064, 0.5875, 0.6243], ["O", 0.4161, 0.8205, 0.6136], ["Ca", 0.6814, 0.5049, 0.6127], ["Ca", 0.9133, 0.6702, 0.5116], ["O", 0.8747, 0.0695, 0.8342], ["O", 0.0675, 0.4389, 0.5017], ["O", 0.8706, 0.3924, 0.3435], ["H", 0.1645, 0.0711, 0.2261], ["H", 0.532, 0.4444, 0.2279], ["H", 0.3265, 0.9593, 0.1946], ["H", 0.9514, 0.1801, 0.2165], ["H", 0.4726, 0.3531, 0.8714], ["H", 0.1457, 0.6454, 0.8326], ["H", 0.5164, 0.8628, 0.8826], ["H", 0.6324, 0.7034, 0.8665]]}, "definitions": "The barrier for holes is the channel's valence edge less the insulator's, and that for electrons is the insulator's conduction edge less the channel's. By our own rule, the glass's valence edge passes over one filled level for every 20 anions, which in oxides usually puts it 0.2 to 0.7 eV under the highest, and with nitrogen can put it further. Its conduction edge passes over up to as many empty levels that are spread over fewer than ten atoms.", "run_times": ["r²SCAN and HSE06 on the channel in our DFT code, 2 runs (3 to 12 atoms): 24 to 45 s each on 16 vCPUs (AMD EPYC, Intel Xeon).", "melt, quench and vibrations of the glass with PET-MAD, 6 runs (126 atoms): 2,785 to 2,914 s each on 4 vCPUs (AMD EPYC).", "r²SCAN relaxation of the glass in our DFT code, 6 runs (126 atoms): 351 to 1,269 s each on 16 vCPUs (AMD EPYC).", "levels of the glass in our DFT code, once with HSE06 and twice with dielectric-dependent PBE0, 6 runs (126 atoms): 346 to 601 s each on 16 vCPUs (AMD EPYC, Intel Xeon).", "melt and quench of the film with PET-MAD, 16 runs (156 atoms): 1,121 to 3,226 s each on 4 vCPUs (AMD EPYC, Intel Xeon).", "relaxation of the sheet on the film with PET-MAD and D3, 16 runs (192 atoms): 488 to 885 s each on 4 vCPUs (AMD EPYC).", "r²SCAN+rVV10 relaxation of the stack in our DFT code, 16 runs (192 atoms): 88 to 141 s each on 16 vCPUs (AMD EPYC)."]}